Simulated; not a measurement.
{"formula": "C5H7N3O3", "space_group": "P2_1/c", "property": "orbital make-up of the electronic states", "method": {"name": "r²SCAN+rVV10, with Löwdin's projections of the states", "program": "our DFT code", "known_error": "In our tests on 61 crystals, our DFT code and VASP agreed within 0.05 eV on a centre and 1 point on a share nine times in ten, but another choice of orbitals often changes a share by 10 to 60% of itself, and typically moves a centre by 0.1 eV, or by 0.3 for an early metal's d and 0.7 for a metal's p."}, "notes": ["Our DFT code projects the states on free atoms' orbitals, made orthogonal by Löwdin's method, and our own script averages over energy, so counts and shares are approximate.", "A shell's centre is the mean energy of the middle 80% of its filled states, over all its element's atoms, and its marks are the means around their 10% and 90% points. Its count includes its share of the bonds, so a formally empty shell has one too.", "Energies are from the valence-band top, and states are counted down to −12 eV. A shell may have gaps between its marks, so its centre is a mean and needn't be a level. Weight in a distant band can pull a mark far out, and the centre too.", "The shares of the highest filled and the lowest empty state are means over any states that are degenerate with them. Those within 0.3 eV can differ, since a flatter band nearby can outweigh that state.", "The rest of the states lies in shells that aren't named, such as most elements' outer s, or in no orbital, as between the atoms.", "The remaining notes are on the crystal's structure and ground state.", "In a crystal of molecules, the gap in r²SCAN+rVV10 was typically 35 to 45% narrower than by G₀W₀ in our tests."], "caution": "Some of these results are doubtful; see the notes after them.", "values": {"filled_shells": {"C 2p": {"electrons_per_atom": 2.6, "centre_eV": -5.73, "lower_mark_eV": -9.4, "upper_mark_eV": -1.6}, "H 1s": {"electrons_per_atom": 0.7, "centre_eV": -5.83, "lower_mark_eV": -10.3, "upper_mark_eV": -3.1}, "O 2p": {"electrons_per_atom": 4.3, "centre_eV": -4.15, "lower_mark_eV": -8.6, "upper_mark_eV": -1.4}, "N 2p": {"electrons_per_atom": 2.9, "centre_eV": -5.65, "lower_mark_eV": -9.7, "upper_mark_eV": -1.8}}, "shares_within_0.3_eV_of_the_valence_band_top_percent": {"C 2p": 53, "O 2p": 27, "N 2p": 17, "H 1s": 2, "the rest": 1}, "shares_within_0.3_eV_of_the_conduction_band_bottom_percent": {"O 2p": 42, "N 2p": 35, "C 2p": 19, "H 1s": 1, "the rest": 3}, "shares_of_the_highest_filled_state_percent": {"C 2p": 53, "O 2p": 26, "N 2p": 18, "H 1s": 2, "the rest": 1}, "shares_of_the_lowest_empty_state_percent": {"O 2p": 42, "N 2p": 34, "C 2p": 21, "H 1s": 1, "the rest": 3}}, "structure": {"cell": {"a": 3.889, "b": 15.189, "c": 11.041, "beta": 100.38}, "sites": [["C", "4e", 0.0366, 0.1453, 0.1306], ["C", "4e", 0.0755, 0.0594, 0.3276], ["C", "4e", 0.1785, 0.7111, 0.2227], ["C", "4e", 0.2162, 0.7394, 0.829], ["C", "4e", 0.2288, 0.0985, 0.9543], ["H", "4e", -0.0291, 0.1013, 0.8963], ["H", "4e", 0.0389, 0.0756, 0.4203], ["H", "4e", 0.091, 0.5039, 0.2078], ["H", "4e", 0.2407, 0.7227, 0.1325], ["H", "4e", 0.3472, 0.0416, 0.3294], ["H", "4e", 0.3676, 0.1601, 0.9494], ["H", "4e", 0.378, 0.0438, 0.9276], ["O", "4e", 0.1946, 0.0814, 0.0807], ["O", "4e", 0.381, 0.6197, 0.9489], ["O", "4e", 0.4909, 0.1241, 0.735], ["N", "4e", 0.0155, 0.6363, 0.2504], ["N", "4e", 0.0805, 0.7199, 0.4203], ["N", "4e", 0.377, 0.6564, 0.8491]], "relaxed_in": "r²SCAN+rVV10", "starting_structure": "a measured one from the Crystallography Open Database"}, "ground_state": {"method": "r²SCAN+rVV10", "program": "our DFT code", "energy_above_hull_meV_per_atom": 405, "magnetic_order": "none"}, "notes_on_the_results": {"notes": ["What a shell has below the lowest energy that is counted, as in the 2s bands of N, O and F, is left out, so its count can be short. That limit may run through a band here, so the marks and centres of H 1s may depend on it.", "The remaining notes are on the crystal's structure and ground state.", "Its volume ends 5% smaller than in the measured structure from which it began. The calculation leaves out thermal and zero-point expansion."]}, "run_times": {"this_property": ["Our DFT code, r²SCAN+rVV10 single point with density of states (72 atoms, 63 k-points, 300-point k-mesh for the density of states): 3.5 min on 16 vCPUs (Intel Xeon)."]}}